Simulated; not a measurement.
{"series": "ZnO with n Li on cation sites and n Ga on cation sites, in a cell of 48 formula units, stress-free", "what_changes": "the number n", "about": "These values are gathered from the members' own records, and the series may have further members that aren't given here. A pair of members is compared in the methods that have both. The methods disagree on it if two put it in opposite orders, each by more than any stated margin, and it's otherwise too close to tell if one is within that margin. Signs are counted likewise. A percentage is null where the mean size is within the margin. Agreement between methods doesn't show that they're right.", "quantities": [{"quantity": "the rock salt phase's energy over the wurtzite phase's, in meV per formula unit", "methods_and_checks": ["DFT, from structures that the learned potential PET-MAD proposed. Each semilocal functional has its own relaxations, and any other method is a single point on those of r²SCAN+rVV10. Rock salt's cations are always quasi-random. The nearest checks against measurements follow, for r²SCAN+rVV10. The dopant's share past which rock salt is lower than wurtzite, against where it first appears in films: 33% off on 4 values (mark 25%). This missed our marks. It's 49% against 35 to 40% in AlScN, 37% against 58% in ZnMgO, and 19% against 30% in AlCrN."], "members": [{"member": "n = 0 (Zn48O48)", "r²SCAN+rVV10": 151.7, "r²SCAN": 205.9, "PBEsol": 224.2, "LDA": 216.7, "HSE06": 263.4, "RPA@r²SCAN": 161.8}, {"member": "n = 2 (Zn44Li2Ga2O48)", "r²SCAN+rVV10": 132.4, "r²SCAN": 185.0, "PBEsol": 200.0, "LDA": 189.8, "HSE06": 241.1}, {"member": "n = 4 (Zn40Li4Ga4O48)", "r²SCAN+rVV10": 87.5, "r²SCAN": 138.8, "PBEsol": 152.4, "LDA": 138.5, "HSE06": 192.8}, {"member": "n = 8 (Zn32Li8Ga8O48)", "r²SCAN+rVV10": 42.6, "r²SCAN": 91.3, "PBEsol": 100.1, "LDA": 80.6, "HSE06": 142.7}, {"member": "n = 12 (Zn24Li12Ga12O48)", "r²SCAN+rVV10": -2.0, "r²SCAN": 43.3, "PBEsol": 46.7, "LDA": 23.0, "HSE06": 91.5}], "agreement": {"margin": 2.0, "all methods": {"on_each_member's_sign": {"agree": 4, "disagree": 0, "too_close_to_tell": 1}, "on_each_pair's_order": {"agree": 10, "disagree": 0}}, "r²SCAN against r²SCAN+rVV10": {"on_each_member's_sign": {"agree": 4, "disagree": 0, "too_close_to_tell": 1}, "on_each_pair's_order": {"agree": 10, "disagree": 0}, "mean_difference": 50.4, "mean_absolute_difference_as_percent_of_the_mean_size": 60.6, "mean_absolute_difference_in_changes_between_members_as_percent_of_their_mean_size": 5.5}, "PBEsol against r²SCAN+rVV10": {"on_each_member's_sign": {"agree": 4, "disagree": 0, "too_close_to_tell": 1}, "on_each_pair's_order": {"agree": 10, "disagree": 0}, "mean_difference": 62.2, "mean_absolute_difference_as_percent_of_the_mean_size": 74.8, "mean_absolute_difference_in_changes_between_members_as_percent_of_their_mean_size": 14.5}, "LDA against r²SCAN+rVV10": {"on_each_member's_sign": {"agree": 4, "disagree": 0, "too_close_to_tell": 1}, "on_each_pair's_order": {"agree": 10, "disagree": 0}, "mean_difference": 47.3, "mean_absolute_difference_as_percent_of_the_mean_size": 56.8, "mean_absolute_difference_in_changes_between_members_as_percent_of_their_mean_size": 25.0}, "HSE06 against r²SCAN+rVV10": {"on_each_member's_sign": {"agree": 4, "disagree": 0, "too_close_to_tell": 1}, "on_each_pair's_order": {"agree": 10, "disagree": 0}, "mean_difference": 104.0, "mean_absolute_difference_as_percent_of_the_mean_size": 124.8, "mean_absolute_difference_in_changes_between_members_as_percent_of_their_mean_size": 11.3}}}, {"quantity": "the wurtzite phase's gap, in eV", "methods_and_checks": ["DFT, from structures that the learned potential PET-MAD proposed. Each semilocal functional has its own relaxations, and any other method is a single point on those of r²SCAN+rVV10. The gap counts a defect's level. The nearest checks against measurements follow. The HSE06 gap, against AlScN, AlBN, AlYN and ZnMgO films: 12% off on 13 values (mark 10%); the changes are 39% off; 7 of 8 go the right way. This missed our marks."], "members": [{"member": "n = 0 (Zn48O48)", "r²SCAN+rVV10": 1.21, "r²SCAN": 1.26, "PBEsol": 0.72, "LDA": 0.81, "HSE06": 2.57, "G₀W₀@r²SCAN": 3.09}, {"member": "n = 2 (Zn44Li2Ga2O48)", "r²SCAN+rVV10": 1.22, "r²SCAN": 1.26, "PBEsol": 0.74, "LDA": 0.82, "HSE06": 2.54}, {"member": "n = 4 (Zn40Li4Ga4O48)", "r²SCAN+rVV10": 1.1, "r²SCAN": 1.14, "PBEsol": 0.65, "LDA": 0.71, "HSE06": 2.38}, {"member": "n = 8 (Zn32Li8Ga8O48)", "r²SCAN+rVV10": 1.04, "r²SCAN": 1.08, "PBEsol": 0.6, "LDA": 0.66, "HSE06": 2.24}, {"member": "n = 12 (Zn24Li12Ga12O48)", "r²SCAN+rVV10": 1.13, "r²SCAN": 1.14, "PBEsol": 0.68, "LDA": 0.77, "HSE06": 2.24}], "agreement": {"margin": 0.03, "all methods": {"on_each_member's_sign": {"agree": 5, "disagree": 0}, "on_each_pair's_order": {"agree": 7, "disagree": 1, "too_close_to_tell": 2}}, "r²SCAN against r²SCAN+rVV10": {"on_each_member's_sign": {"agree": 5, "disagree": 0}, "on_each_pair's_order": {"agree": 8, "disagree": 0, "too_close_to_tell": 2}, "mean_difference": 0.036, "mean_absolute_difference_as_percent_of_the_mean_size": 3.2, "mean_absolute_difference_in_changes_between_members_as_percent_of_their_mean_size": 17.0}, "PBEsol against r²SCAN+rVV10": {"on_each_member's_sign": {"agree": 5, "disagree": 0}, "on_each_pair's_order": {"agree": 8, "disagree": 0, "too_close_to_tell": 2}, "mean_difference": -0.462, "mean_absolute_difference_as_percent_of_the_mean_size": 40.5, "mean_absolute_difference_in_changes_between_members_as_percent_of_their_mean_size": 27.7}, "LDA against r²SCAN+rVV10": {"on_each_member's_sign": {"agree": 5, "disagree": 0}, "on_each_pair's_order": {"agree": 8, "disagree": 0, "too_close_to_tell": 2}, "mean_difference": -0.386, "mean_absolute_difference_as_percent_of_the_mean_size": 33.9, "mean_absolute_difference_in_changes_between_members_as_percent_of_their_mean_size": 21.3}, "HSE06 against r²SCAN+rVV10": {"on_each_member's_sign": {"agree": 5, "disagree": 0}, "on_each_pair's_order": {"agree": 7, "disagree": 0, "too_close_to_tell": 3}, "mean_difference": 1.25, "mean_absolute_difference_as_percent_of_the_mean_size": 110.0, "mean_absolute_difference_in_changes_between_members_as_percent_of_their_mean_size": 131.9}}}, {"quantity": "the barrier to uniform reversal by the layered hexagonal structure, in meV per formula unit", "methods_and_checks": ["DFT, from structures that the learned potential PET-MAD proposed. Each semilocal functional has its own relaxations, and any other method is a single point on those of r²SCAN+rVV10. A barrier is its top over the starting state, so it leaves out the larger climb from any lower structure on the way. Barriers have no measured values. The nearest checks against measurements follow, for r²SCAN+rVV10. The steepest slope of a uniform reversal's energy against its polarisation, in stress-free cells, against alloy films' coercive fields: 4.0 times as large on 9 values (mark 50%). This missed our marks. In clamped AlScN it's 6 times. Films switch by nuclei and moving walls. That slope's relative changes, against those of coercive fields: the changes are 39% off; 12 of 14 go the right way. This met our marks."], "members": [{"member": "n = 0 (Zn48O48)", "r²SCAN+rVV10": 107.6, "r²SCAN": 118.8, "PBEsol": 121.7, "LDA": 124.4, "HSE06": 131.2, "RPA@r²SCAN": 106.7}, {"member": "n = 2 (Zn44Li2Ga2O48)", "r²SCAN+rVV10": 96.6, "r²SCAN": 107.6, "PBEsol": 109.5, "LDA": 110.6, "HSE06": 119.6}, {"member": "n = 4 (Zn40Li4Ga4O48)", "r²SCAN+rVV10": 71.1, "r²SCAN": 81.9, "PBEsol": 84.2, "LDA": 82.7, "HSE06": 92.6}, {"member": "n = 8 (Zn32Li8Ga8O48)", "r²SCAN+rVV10": 72.8, "r²SCAN": 82.3, "PBEsol": 82.2, "LDA": 79.8, "HSE06": 92.2}, {"member": "n = 12 (Zn24Li12Ga12O48)", "r²SCAN+rVV10": 70.2, "r²SCAN": 79.3, "PBEsol": 76.7, "LDA": 72.6, "HSE06": 88.4}], "agreement": {"margin": 2.0, "all methods": {"on_each_member's_sign": {"agree": 5, "disagree": 0}, "on_each_pair's_order": {"agree": 8, "disagree": 0, "too_close_to_tell": 2}}, "r²SCAN against r²SCAN+rVV10": {"on_each_member's_sign": {"agree": 5, "disagree": 0}, "on_each_pair's_order": {"agree": 8, "disagree": 0, "too_close_to_tell": 2}, "mean_difference": 10.3, "mean_absolute_difference_as_percent_of_the_mean_size": 12.3, "mean_absolute_difference_in_changes_between_members_as_percent_of_their_mean_size": 5.7}, "PBEsol against r²SCAN+rVV10": {"on_each_member's_sign": {"agree": 5, "disagree": 0}, "on_each_pair's_order": {"agree": 8, "disagree": 0, "too_close_to_tell": 2}, "mean_difference": 11.2, "mean_absolute_difference_as_percent_of_the_mean_size": 13.4, "mean_absolute_difference_in_changes_between_members_as_percent_of_their_mean_size": 18.8}, "LDA against r²SCAN+rVV10": {"on_each_member's_sign": {"agree": 5, "disagree": 0}, "on_each_pair's_order": {"agree": 8, "disagree": 0, "too_close_to_tell": 2}, "mean_difference": 10.4, "mean_absolute_difference_as_percent_of_the_mean_size": 12.4, "mean_absolute_difference_in_changes_between_members_as_percent_of_their_mean_size": 35.7}, "HSE06 against r²SCAN+rVV10": {"on_each_member's_sign": {"agree": 5, "disagree": 0}, "on_each_pair's_order": {"agree": 8, "disagree": 0, "too_close_to_tell": 2}, "mean_difference": 21.1, "mean_absolute_difference_as_percent_of_the_mean_size": 25.3, "mean_absolute_difference_in_changes_between_members_as_percent_of_their_mean_size": 14.4}}}, {"quantity": "the barrier on the lowest free path found, in meV per formula unit", "methods_and_checks": ["DFT, from structures that the learned potential PET-MAD proposed. Each semilocal functional has its own relaxations, and any other method is a single point on those of r²SCAN+rVV10. A barrier is its top over the starting state, so it leaves out the larger climb from any lower structure on the way. On a free path the rows of atoms needn't reverse in step, so its barrier depends on the cell's size. The main method is r²SCAN+rVV10. The other methods have only the saddle that is highest in the main one. Barriers have no measured values. The nearest checks against measurements follow, for r²SCAN+rVV10. The steepest slope of a uniform reversal's energy against its polarisation, in stress-free cells, against alloy films' coercive fields: 4.0 times as large on 9 values (mark 50%). This missed our marks. In clamped AlScN it's 6 times. Films switch by nuclei and moving walls. That slope's relative changes, against those of coercive fields: the changes are 39% off; 12 of 14 go the right way. This met our marks."], "members": [{"member": "n = 0 (Zn48O48)", "r²SCAN+rVV10": 66.9, "r²SCAN": 61.9, "PBEsol": 59.8, "LDA": 67.2, "HSE06": 55.7}, {"member": "n = 2 (Zn44Li2Ga2O48)", "r²SCAN+rVV10": 62.1, "r²SCAN": 57.2, "PBEsol": 55.4, "LDA": 62.4, "HSE06": 51.0}, {"member": "n = 4 (Zn40Li4Ga4O48)", "r²SCAN+rVV10": 53.1, "r²SCAN": 48.8, "PBEsol": 48.2, "LDA": 53.3, "HSE06": 42.3}, {"member": "n = 8 (Zn32Li8Ga8O48)", "r²SCAN+rVV10": 53.6, "r²SCAN": 48.8, "PBEsol": 47.5, "LDA": 54.3, "HSE06": 42.8}, {"member": "n = 12 (Zn24Li12Ga12O48)", "r²SCAN+rVV10": 46.9, "r²SCAN": 42.7, "PBEsol": 41.6, "LDA": 46.8, "HSE06": 36.9}], "agreement": {"margin": 2.0, "all methods": {"on_each_member's_sign": {"agree": 5, "disagree": 0}, "on_each_pair's_order": {"agree": 9, "disagree": 0, "too_close_to_tell": 1}}, "r²SCAN against r²SCAN+rVV10": {"on_each_member's_sign": {"agree": 5, "disagree": 0}, "on_each_pair's_order": {"agree": 9, "disagree": 0, "too_close_to_tell": 1}, "mean_difference": -4.64, "mean_absolute_difference_as_percent_of_the_mean_size": 8.2, "mean_absolute_difference_in_changes_between_members_as_percent_of_their_mean_size": 4.5}, "PBEsol against r²SCAN+rVV10": {"on_each_member's_sign": {"agree": 5, "disagree": 0}, "on_each_pair's_order": {"agree": 9, "disagree": 0, "too_close_to_tell": 1}, "mean_difference": -6.02, "mean_absolute_difference_as_percent_of_the_mean_size": 10.7, "mean_absolute_difference_in_changes_between_members_as_percent_of_their_mean_size": 11.8}, "LDA against r²SCAN+rVV10": {"on_each_member's_sign": {"agree": 5, "disagree": 0}, "on_each_pair's_order": {"agree": 9, "disagree": 0, "too_close_to_tell": 1}, "mean_difference": 0.28, "mean_absolute_difference_as_percent_of_the_mean_size": 0.6, "mean_absolute_difference_in_changes_between_members_as_percent_of_their_mean_size": 3.5}, "HSE06 against r²SCAN+rVV10": {"on_each_member's_sign": {"agree": 5, "disagree": 0}, "on_each_pair's_order": {"agree": 9, "disagree": 0, "too_close_to_tell": 1}, "mean_difference": -10.8, "mean_absolute_difference_as_percent_of_the_mean_size": 19.1, "mean_absolute_difference_in_changes_between_members_as_percent_of_their_mean_size": 5.5}}}, {"quantity": "the polarisation that reverses by the layered hexagonal structure, in μC/cm²", "methods_and_checks": ["DFT, from structures that the learned potential PET-MAD proposed. Each semilocal functional has its own relaxations, and any other method is a single point on those of r²SCAN+rVV10. The nearest checks against measurements follow, for r²SCAN+rVV10. The polarisation, against the remanent one of AlScN, AlBN, AlYN, AlGdN, GaScN and ZnMgO films: 7% off on 15 values (mark 10%); the changes are 37% off; 6 of 6 go the right way. This met our marks."], "members": [{"member": "n = 0 (Zn48O48)", "r²SCAN+rVV10": 85.4, "r²SCAN": 84.9, "PBEsol": 85.6, "LDA": 88.3}, {"member": "n = 2 (Zn44Li2Ga2O48)", "r²SCAN+rVV10": 85.5, "r²SCAN": 85.0, "PBEsol": 85.7, "LDA": 88.3}, {"member": "n = 4 (Zn40Li4Ga4O48)", "r²SCAN+rVV10": 84.8, "r²SCAN": 84.3, "PBEsol": 85.1, "LDA": 87.5}, {"member": "n = 8 (Zn32Li8Ga8O48)", "r²SCAN+rVV10": 86.3, "r²SCAN": 85.7, "PBEsol": 86.3, "LDA": 88.9}, {"member": "n = 12 (Zn24Li12Ga12O48)", "r²SCAN+rVV10": 85.0, "r²SCAN": 84.3, "PBEsol": 84.7, "LDA": 87.4}], "agreement": {"margin": 0.3, "all methods": {"on_each_member's_sign": {"agree": 5, "disagree": 0}, "on_each_pair's_order": {"agree": 8, "disagree": 0, "too_close_to_tell": 2}}, "r²SCAN against r²SCAN+rVV10": {"on_each_member's_sign": {"agree": 5, "disagree": 0}, "on_each_pair's_order": {"agree": 8, "disagree": 0, "too_close_to_tell": 2}, "mean_difference": -0.56, "mean_absolute_difference_as_percent_of_the_mean_size": 0.7, "mean_absolute_difference_in_changes_between_members_as_percent_of_their_mean_size": 14.3}, "PBEsol against r²SCAN+rVV10": {"on_each_member's_sign": {"agree": 5, "disagree": 0}, "on_each_pair's_order": {"agree": 8, "disagree": 0, "too_close_to_tell": 2}, "mean_difference": 0.08, "mean_absolute_difference_as_percent_of_the_mean_size": 0.2, "mean_absolute_difference_in_changes_between_members_as_percent_of_their_mean_size": 40.0}, "LDA against r²SCAN+rVV10": {"on_each_member's_sign": {"agree": 5, "disagree": 0}, "on_each_pair's_order": {"agree": 8, "disagree": 0, "too_close_to_tell": 2}, "mean_difference": 2.68, "mean_absolute_difference_as_percent_of_the_mean_size": 3.1, "mean_absolute_difference_in_changes_between_members_as_percent_of_their_mean_size": 34.3}}}]}